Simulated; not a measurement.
{"formula": "SrCaTe2", "space_group": "P4/mmm", "property": "lattice thermal conductivity", "of": {"temperature_K": 300}, "method": {"name": "the phonons' Boltzmann equation with three-phonon, four-phonon and isotope scattering, and wave-like tunnelling between branches, on forces from r²SCAN+rVV10", "program": "The DFT code, phono3py 4.13 and FourPhonon 1.3, with our own scripts for the force constants", "known_error": "In our test of r²SCAN near 300 K on 44 crystals that are bonded in three dimensions, it lay typically 13% above single crystals' measured values and 50% above polycrystals', and one in ten was off by a factor of 2."}, "notes": ["Sr and Ca are ordered here on sites with like surroundings, over which a real sample may mix them at random. The conductivity is the ordered model's. Scattering by disorder is left out, so the disordered alloy's may be several times lower, above all where it mixes unlike masses.", "The conductivity is a mean over directions, for the perfect lattice as it is at 0 K, whether or not that survives to this temperature.", "The force constants were fitted to the forces in 96 randomly displaced supercells, with Born charges found by perturbation theory with r²SCAN.", "The strongest bonds set the cubic forces' share, which says little of a loosely held atom.", "The carriers' medians are weighted by the heat that each mode carries, and that of the free path needn't be the product of the other two. These medians follow whichever modes still carry the heat, so more scattering can raise them.", "Branches are counted from the lowest at each wavevector.", "The phonons' mesh has 3,757 wavevectors, and a listed mode's share of the heat is that of all its equivalent wavevectors together. The modes nearest Γ also stand for the longer waves that the mesh misses, so their shares, and those of the lowest frequencies, depend on the mesh.", "Tunnelling between branches is in the conductivity, and is left out of the shares of the heat and of the medians.", "The grains' walls are taken to scatter every phonon. The values by axis within one grain include tunnelling.", "An element's sites are numbered in the order in which the structure lists them.", "Wavevectors q are in the reciprocal axes of the conventional cell.", "The values leave out spin–orbit coupling.", "The remaining notes are on the crystal's structure and ground state.", "The gap in r²SCAN+rVV10 is typically 20 to 30% too narrow, by our tests.", "With spin–orbit coupling a gap in r²SCAN+rVV10 is usually too narrow, so it needn't be nearer the real one than the gap without."], "caution": "The crystal's structure or ground state is in some doubt; see the notes after the results.", "values": {"conductivity_W_per_m_K": 7.6, "conductivity_by_axis_W_per_m_K": {"a": 7.7, "b": 7.7, "c": 7.4}, "isotopically_pure_conductivity_W_per_m_K": 7.7, "conductivity_in_100_nm_grains_W_per_m_K": 4.8, "conductivity_by_axis_within_one_100_nm_grain_W_per_m_K": {"a": 4.9, "b": 4.9, "c": 4.6}, "frequency_below_which_heat_is_carried_in_100_nm_grains_cm-1": {"50%": 67, "90%": 117}, "percent_of_heat_by_the_lowest_three_branches_in_100_nm_grains": 53, "lattice_thermal_diffusivity_mm2_per_s": 6.5, "isochoric_heat_capacity_MJ_per_m3_K": 1.17, "heat_carriers": {"median_free_path_nm": 28, "median_speed_km_per_s": 1.9, "median_lifetime_ps": 13, "percent_of_heat_capacity_that_carries_half_the_heat": 5.1}, "frequency_below_which_heat_is_carried_cm-1": {"50%": 53, "90%": 101}, "percent_of_heat_by_frequency_cm-1": {"0 to 20": 19, "20 to 40": 19, "40 to 60": 19, "60 to 80": 18, "80 to 100": 14, "100 to 120": 4, "120 to 140": 3, "over 140": 3}, "percent_of_heat_by_branch": {"1": 37, "2": 17, "3": 13, "4": 10, "5": 7, "6": 10, "7 to 12": 7}, "modes_that_carry_the_most_heat": [{"branch": 1, "at": "q = (1/17, 0, 0)", "equivalent_wavevectors": 4, "frequency_cm-1": 8, "speed_km_per_s": 1.9, "lifetime_ps": 1100, "percent_of_heat": 3.2}, {"branch": 1, "at": "q = (1/17, 1/17, 1/13)", "equivalent_wavevectors": 8, "frequency_cm-1": 14, "speed_km_per_s": 1.9, "lifetime_ps": 600, "percent_of_heat": 2.6}, {"branch": 2, "at": "q = (0, 0, 1/13)", "equivalent_wavevectors": 2, "frequency_cm-1": 8, "speed_km_per_s": 1.9, "lifetime_ps": 1400, "percent_of_heat": 1.9}, {"branch": 1, "at": "q = (0, 0, 1/13)", "equivalent_wavevectors": 2, "frequency_cm-1": 8, "speed_km_per_s": 1.9, "lifetime_ps": 1400, "percent_of_heat": 1.9}, {"branch": 2, "at": "q = (1/17, 1/17, 0)", "equivalent_wavevectors": 4, "frequency_cm-1": 12, "speed_km_per_s": 1.9, "lifetime_ps": 730, "percent_of_heat": 1.8}, {"branch": 1, "at": "q = (1/17, 1/17, 0)", "equivalent_wavevectors": 4, "frequency_cm-1": 11, "speed_km_per_s": 1.9, "lifetime_ps": 680, "percent_of_heat": 1.6}, {"branch": 3, "at": "q = (1/17, 0, 1/13)", "equivalent_wavevectors": 8, "frequency_cm-1": 22, "speed_km_per_s": 3.8, "lifetime_ps": 70, "percent_of_heat": 1.3}, {"branch": 1, "at": "q = (1/17, 1/17, 2/13)", "equivalent_wavevectors": 8, "frequency_cm-1": 19, "speed_km_per_s": 1.9, "lifetime_ps": 340, "percent_of_heat": 1.2}], "heat_capacity_weighted_anharmonic_linewidth_percent_of_frequency": 1.5, "cubic_forces_at_classical_thermal_displacements_percent_of_harmonic": 19, "four_phonon_percent_of_heat_carrying_phonons_scattering": 12, "tunnelling_percent_of_conductivity": 1}, "structure": {"cell": {"a": 4.609, "c": 6.517}, "sites": [["Sr", "1a", 0, 0, 0], ["Ca", "1d", 0.5, 0.5, 0.5], ["Te", "1b", 0, 0, 0.5], ["Te", "1c", 0.5, 0.5, 0]], "relaxed_in": "r²SCAN+rVV10", "starting_structure": "a calculated one from the Alexandria database"}, "ground_state": {"method": "r²SCAN+rVV10", "program": "dft", "energy_above_hull_meV_per_atom": 22, "magnetic_order": "none"}, "notes_on_the_results": {"notes": ["The conductivity would be 15% higher without four-phonon scattering, and unchanged in the relaxation-time approximation.", "Our own correction for the longest sound waves, which phono3py's mesh samples poorly, gives 6% of the conductivity.", "By the fitted force constants, the lowest optical mode at Γ is 52 cm⁻¹, moving the atoms mostly perpendicular to c, with 71% of its kinetic energy on Te (47% on Te1 and 24% on Te2) and 19% on Sr; and the lowest mode of the waves that double the cell, at Z, is 38 cm⁻¹, moving the atoms mostly perpendicular to c, with 58% of its kinetic energy on Te (58% on Te2) and 42% on Sr. Under 40 cm⁻¹ the fit can be off by tens of cm⁻¹, and can hide a weak instability. A mode can be low because its atoms are heavy, so these shares needn't show which atom is held most loosely.", "A separate calculation of its harmonic spectrum, by frozen waves, found no imaginary mode at its own wavevectors.", "The remaining notes are on the crystal's structure and ground state.", "Another structure of this formula, one from Alexandria in space group R-3m, lies 16 meV per atom below the crystal."]}, "run_times": {"this_property": ["Drawing of randomly displaced supercells: 1 s on 4 vCPUs (Intel Xeon).", "r²SCAN+rVV10 single point, 54 runs: from 5 s to 32 s (both of those: 32 atoms, 2×2×2 k-mesh) on 16 vCPUs, summing to 9.3 min.", "r²SCAN+rVV10 single point, 46 runs: from 7 s (16 atoms, 2×2×2 k-mesh) to 25 s (24 atoms, 2×2×2 k-mesh) on 4 vCPUs, summing to 12 min.", "r²SCAN DFPT permittivity and Born charges with their ground state (4 atoms, 96 k-points, further k-points of its own for the field's response): 31 s on 4 vCPUs (Intel Xeon).", "phono3py and FourPhonon, phonon Boltzmann transport with three-phonon scattering and randomly sampled four-phonon processes, after a fit of force constants to given forces (4 atoms, 3,757 three-phonon q-points): 2.4 min on 16 vCPUs (AMD EPYC).", "Together these used 4.0 vCPU-hours."]}}